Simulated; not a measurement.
{"formula": "Y5AgGa4", "space_group": "P4/mmm", "property": "Bader charges", "method": {"name": "r²SCAN, with Bader's analysis of the density", "program": "our DFT code", "known_error": "In our tests on over 100 crystals, our DFT code's and VASP's mean charges of an element differed by 0.01 e in the median, and by about 0.3 e at most, in perchlorates, where our DFT code's match a calculation with all the electrons."}, "notes": ["Sites are numbered by element in the order of the structure's list, and are given only where an element's atoms differ by 0.05 e or more.", "A Bader charge is not an oxidation state: in a salt it's usually smaller, and in an alloy it also counts how the atoms share the space.", "Our own script averages the atoms' charges, and gives any maximum of the density on a bond between two like atoms of a non-metal or metalloid to those atoms.", "Electrons between the atoms, as in an electride, count as an atom's unless the density has a maximum there."], "structure": {"cell": {"a": 3.571, "c": 17.981}, "sites": [["Y", "1a", 0, 0, 0], ["Y", "2g", 0, 0, 0.198], ["Y", "2g", 0, 0, 0.3963], ["Ag", "1d", 0.5, 0.5, 0.5], ["Ga", "2h", 0.5, 0.5, 0.0986], ["Ga", "2h", 0.5, 0.5, 0.2986]], "relaxed_in": "r²SCAN", "starting_structure": "a calculated one from the Alexandria database"}, "values": {"mean_charges_e": {"Y": 1.48, "Ag": -1.46, "Ga": -1.48}, "charges_of_unlike_sites_e": {"Y1": 1.44, "Y2": 1.45, "Y3": 1.53, "Ga1": -1.44, "Ga2": -1.53}, "mean_basin_volumes_Å3": {"Y": 17.2, "Ag": 29.4, "Ga": 28.4}}, "ground_state": {"method": "r²SCAN", "program": "our DFT code", "energy_above_hull_meV_per_atom": 91, "magnetic_order": "none"}, "run_times": {"this_property": ["Our DFT code, r²SCAN single point with Bader charges (10 atoms, 392 k-points): 34 s on 4 vCPUs (AMD EPYC)."]}}